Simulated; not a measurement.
{"film": "Mo", "face": "Mo(110)", "precursor": "Mo(N(CH3)2)4", "co_reactants": ["HCHO"], "about": "A calculated cycle of thermal atomic layer deposition (ALD), in growth on one face of the film itself, so it says nothing of nucleation on another material. Its values are calculated, and use a measurement only where they say so. The precursor and the process may never have been tried, and volatility wasn't calculated. * marks an adsorbed species, (g) a gas and (s) a solid. Formulas show which atoms are joined, and no multiple bonds.", "caveat": "In rev-vdW-DF2's tests of this slab with Cl, CO and an adatom, a finer k-mesh than the energies' moved an energy of adsorption by up to 0.03 eV (1.5%), a wider cell (where the site was the same) by 0.02 eV (0.8%), and more held layers by 0.02 eV (0.9%), where the percentages are of those energies' mean size.", "series": ["Thermal ALD on Mo(110) with HCHO, in which the metal's precursor changes", "Thermal ALD on Mo(110) from Mo(N(CH3)2)4, in which the co-reactant changes", "Thermal ALD from Mo(N(CH3)2)4 and HCHO, in which the film or its face changes"], "conditions": "Mo(N(CH3)2)4 at 10 Pa for 2 s, then HCHO at 100 Pa for 10 s, each followed by 5 s in vacuum.", "method": {"slab": "The slab was cut from the crystal at rev-vdW-DF2's lattice (a = 3.149 Å), and is 6.7 Å thick, with its lowest 50% of atoms held.", "dft": "Plane-wave PAW DFT in our DFT code. Each adsorbed fragment and each step was calculated alone on a slab about 11 to 14 Å wide. Learned potentials proposed poses and paths, and rev-vdW-DF2 gave the structures and the adsorbates' harmonic vibrations. r²SCAN+rVV10, optB88-vdW and RPBE are single points on those. optB88-vdW is close kin to rev-vdW-DF2, so their agreement shows little. RPBE has no dispersion, and can leave a molecule unbound on those structures, which acts as a false barrier to its landing, so its kinetics means little for bulky precursors.", "network": "The steps were listed by rule: the loss of each ligand, the scissions of small fragments, chosen transfers of H and of ligands, and the ways to volatile products. A step outside that list may be faster. A metal complex or silane that any of our cycles doses is taken only in the pose in which it lands, even where a step makes it on the face. Some have a form that is lower by 0.2 to about 2 eV, so such a step can be far too slow. A larger ligand breaks down only by the one or two routes that a rough search with the learned potential PET-MAD found easiest, and takes H in one order. That choice matters: for one Ru precursor, adding other cycles' carbon fragments cut the growth 7 to 600 times, and the precursor's own deposition thousands of times.", "rates": "Harmonic transition-state theory, on the adsorbates' own modes less a saddle's lowest, with those under 50 cm⁻¹ raised to that, and ideal gases with their full entropy. There's no tunnelling, and equivalent paths count once. Diffusion and a molecule's landing in its adsorbed state are assumed to have no barrier. An atom joins or leaves a solid, with no barrier, as a bare adatom. On a flat face a lone one usually lies well above the solid, so the last ligand may leave more easily at a real step or island. A metal atom can also do so with one of the face's O, as at a kink, and in a further run with one halogen. Either can give etching, which may or may not be real. Where DFT's layers of a compound film's own elements, or of Al or Zn, gather into islands, atoms also pass straight between those and the solids, which can speed etching as well as growth, though a step's values are a lone adatom's. Other atoms first have to leave theirs.", "simulation": "Our own mean-field rate equations, with 15 sites a nm² and nothing fitted to measurements, ran from the clean face for up to 100 cycles. Residues can go on building up for thousands, so even a growth that isn't marked as still changing may later fall, or stop. By-products never return, one with a metal, Si or B but no C or H leaves no faster than its vapour pressure in that functional allows (where it isn't also a reactant, and the calculated solids and 100 Pa of O2 can make it up; RPBE's is often many powers of ten above the others', and can give false etching), and the face keeps its structure. In a cycle, residues stay on top and block the face, and a solid that their chemical potentials favour is only noted. The precursor was also run by itself, on the steps that all its cycles on this face share, and once more with its metal's carbides, nitrides, oxides and phosphides free to grow and one atomic layer of the film within reach. Any carbon of its own can also become graphite, with no barrier, in a third such run, and in no other. In those three its own O, and its N except on a nitride, are crowded as its other fragments are. No other solid has a surface of its own, so the model can miss the growth of an oxide that ends a real window. The cycles ended sooner only where they repeated exactly, or were very slow to integrate. Any others are marked as still changing if their deposit varied by over 5% plus 0.005 atoms a nm² in the last 30, unless they swing. A swing's mean can depend on the time steps. Bare foreign adatoms that are under 1e-20 a site name no solid, unless the face also holds islands of them, or bare carbon chains.", "crowding": "A fragment's binding weakens as in DFT's layers of it, or of one with the same two or more atoms other than H, and steeply beyond the densest, which a small cell can make too sharp for a large ligand. Any other, and NH3, is raised by the layer's spreading pressure times its van der Waals footprint, and if it's volatile by at most its binding. Any attraction in DFT's layers is left out, unless single atoms gather into islands. A gas with a calculated vapour pressure counts as volatile above 1e-4 Pa, a sharp switch that can itself start or stop the growth. Only this cycle's own layers lend their curves, so another cycle on this face may crowd the same fragment differently. A molecule that may lie on top of the layer takes almost no room, so one that evaporates slowly can pile up past a layer. A metal complex's saddle is raised as its reactants are, and any other by the mean of its two sides. There are no hydrogen bonds between unlike species, so NH3 and H2O are hindered too much. In 5678 of our rev-vdW-DF2 calculations of a fragment or a saddle in a layer of another, made after this rule was chosen, the mean rise was 0.52 eV, and 0.80 eV by this rule, whose mean error was 0.50 eV (77% of the rises' mean size). 40% of those layers were of O, CO, Cl or F, and 75% on pure metals. A full layer can jam, since a step's products need their whole size in it, which can give a false lack of growth. Growth can be very sensitive to those sizes: making one residue 7% smaller cut one cycle's a hundredfold, and giving fragments that differ only in H their own sizes, in place of one, moved some onsets by over 200 K, in several functionals alike. The model also assumes that H crowds only H, that bare metal atoms crowd only each other, that a co-reactant's own O, N, halogen, Si, B, Al or Zn species crowd only each other (but for O beside a halide or oxide precursor), and that all the rest crowd each other. In DFT's layers those groups do crowd each other. The assumption stands in for a real layer's defects and for reactions on top of it, so the groups' amounts can add up to more than a real face holds. One further run has a single group. Where a layer was calculated in two cells, and its lone fragment binds more strongly in the wider one than in the narrower, that gain is left out, as is any smaller repulsion."}, "checks_against_measurements": ["This model missed our pass mark against published processes (70% of each outcome right, and temperatures within 50 K, better than guessing their median and 75% in order). So did an earlier version, whose cases guided its changes. It ran at its own doses, on flat faces, and is fitted to no case, but wasn't built blind to any. Growth counted, self-limited or not, at any temperature that the paper tried, unless one foreign solid stayed favoured. The figures are rev-vdW-DF2's. Its new cases are too few for a pass. Of 6 processes that grew the metal, it grew it in 3, but all of those are just old cases with one more dose. In 6 that grew an oxide or a nitride, it grew no metal, but nothing else either. For 7 precursors, its temperatures of decomposition were a mean 219 K from the published ones (42% of the absolute temperature; +162 K with its sign), or 120 K (23%; +40 K) if their carbon can become graphite, against 85 K for guessing their median. Many of the published ones are only upper bounds, and one is disputed. On the old cases, which are no test of the changes, it grew the metal in 19 of the 24 that did (RPBE in 4, and rev-vdW-DF2 in 2 if every adsorbate crowds every other), and wrongly in 3 of the 11 that didn't. It was off by 78 K (16%; +58 K) in 18 lowest reported temperatures of growth, against 47 K for guessing, and by 267 K (50%; +255 K) in 8 of decomposition, or 126 K (24%; +37 K) with graphite, against 86 K. Temperatures outside 50 to 650 °C count as those ends, and without graphite 9 of the 15 precursors didn't decompose below 650 °C. Most of the processes that grew the metal burn the ligands of Ru, Rh or Ir, and none confirms the model's growth from a chloride, or of a silicide or an aluminide.", "Against the tabulated enthalpies of 26 whole reactions of 12 precursors (halides, carbonyls and RuO₄), for each molecule of precursor, the mean absolute error was 1.57 eV (47% of the mean size) in rev-vdW-DF2, 1.59 (47%) in r²SCAN+rVV10, 1.94 (57%) in optB88-vdW and 1.76 (52%) in RPBE. Every one was too far uphill in every method, so the methods' spread doesn't show this error. VASP repeated three of them in all but RPBE, and was a further 0.05 to 0.36 eV uphill (2% to 13% of the error). In rev-vdW-DF2, 93 differences between them of over 0.3 eV (5.1 on average) were 15% off, and 95% had the right sign. So rev-vdW-DF2 missed our pass mark (0.5 eV and 15%). For 3 that burn two precursors' ligands, the mean absolute error was 5.53 eV (8.9% of the mean size) in rev-vdW-DF2, 4.46 (7.1%) in r²SCAN+rVV10, 5.67 (9.1%) in optB88-vdW and 4.88 (7.8%) in RPBE. So rev-vdW-DF2 missed our pass mark (the same).", "Against 15 barriers of small molecules on Ru, Rh, Ir and NiAl, derived from measurements (three are those of functionals that match molecular beams, one of them RPBE), the mean absolute error was 0.41 eV (46% of the mean size) in rev-vdW-DF2, 0.50 (55%) in r²SCAN+rVV10, 0.35 (39%) in optB88-vdW and 0.16 (18%) in RPBE. On average rev-vdW-DF2 put the 7 from the gas 0.56 eV (77%) too low, the 5 splittings on the surface 0.29 eV (31%) too low and the 3 recombinations 0.28 eV (22%) too high. In rev-vdW-DF2, 29 differences between them of over 0.2 eV (0.87 on average) were 58% off, and 86% had the right sign. So rev-vdW-DF2 missed our pass mark (0.2 eV and 25%, with differences under 50% off and 85% right in sign). RPBE met it. Trends between faces are barely tested. No measured case had a halogen, a precursor or a large ligand, or was on Mo or a silicide.", "Against 9 binding energies of H, O and small molecules on Ru, Rh and Ir, derived from measurements, the mean absolute error was 0.33 eV (29% of the mean size) in rev-vdW-DF2, 0.49 (43%) in r²SCAN+rVV10, 0.33 (29%) in optB88-vdW and 0.29 (25%) in RPBE. In rev-vdW-DF2, all of them were too strong. RPBE's error is mostly that of NH₃ and two alkanes, which it binds too weakly or not at all. In rev-vdW-DF2, 7 differences between them of over 0.2 eV (0.61 on average) were 25% off, and 100% had the right sign. So rev-vdW-DF2 missed our pass mark (0.2 eV and 25%, with differences under 50% off and 85% right in sign). Trends between faces are barely tested. No measured case had a halogen, a precursor or a large ligand, or was on Mo or a compound."], "this_network": {"fragments": 62, "steps": {"with a saddle": 104, "with no saddle on their lowest proposed path": 1, "with an estimated top": 3}, "layers": 17}, "how_steps_are_given": "Each functional's list is the reaction energy and the barrier (electronic, in eV), and log10 of the rate constant per second at 200, 300 and 400 °C. All are for the bare face, and count from reactants that lie apart, so crowding changes them. A rate is the constant times each reactant's coverage, and a landing's is for one site at its dose's pressure. The bonds and the prefactor are rev-vdW-DF2's, and the prefactor goes with the electronic barrier at 300 °C. The lists of fastest steps rank only scissions, chosen transfers and desorption, and not additions or most other reverse steps, which may be faster.", "cycle": {"simulation": "rev-vdW-DF2's at 525 °C", "outcome": "self-limited growth, with solid MoC favoured", "its last cycle's balance for each Mo atom, to two figures, without traces but with side reactions, which an endless supply of gas can make huge": "Mo(N(CH3)2)4(g) + 1.2e+07 HCHO(g) → Mo(s) + 29 CO2(g) + 18 C2H2(g) + 2.2 HCN(g) + 1.2e+07 CO(g) + 1.2e+07 H2(g) + 0.87 N2(g) + 0.053 H2O(g)", "doubt": "For its gases to leave at 525 °C, the model's crowding has to weaken their binding: C2H2's by at least 1.2 eV. On a real face they may stay, or react in another way.", "route": "One closed route along that cycle's net flows, for one unit of Mo. Others run beside it, so its net reaction needn't be the balance.", "net": {"reaction": "Mo(N(CH3)2)4(g) + 4 HCHO(g) → Mo(s) + 2 C2H2(g) + 4 HCN(g) + 4 CO(g) + 12 H2(g)", "electronic energy, and free energy at 200, 300 and 400 °C with each gas at 1 bar, in eV": {"rev-vdW-DF2": [14.31, 0.52, -1.77, -4.09], "r²SCAN+rVV10": [15.77, 1.98, -0.31, -2.63], "optB88-vdW": [13.89, 0.11, -2.19, -4.51], "RPBE": [12.34, -1.44, -3.74, -6.06]}, "agreement": "The functionals agree on the sign at 300 °C, where they differ by up to 3.43 eV, or 171% of its mean size.", "by_other_methods": {"about": "Enthalpy at 298 K, partly from measurement. The gases and the solid's free atoms are in each method, in Gaussians, with rev-vdW-DF2's vibrations. The atoms condense by their elements' measured enthalpies of sublimation (CRC Handbook, 2000), and a compound forms from its elements in rev-vdW-DF2. It has no spin–orbit coupling, whose lowering of a heavy atom would put deposition further downhill. No rate or simulation uses it. Against the tabulated enthalpies of 12 reductions of gaseous halides and oxides by H₂, the mean absolute error was 0.46 eV (20% of the mean size) in ωB97M-V, 0.55 (23%) in ωB97M(2) and 0.35 (15%) in CCSD(T). So ωB97M-V missed our pass mark (0.5 eV and 15%). On the 26 reactions by which the slabs' methods were checked, the mean absolute error was 0.72 eV (21% of the mean size) in ωB97M-V, 0.85 (25%) in ωB97M(2) and 0.32 (9.4%) in CCSD(T). On the 3 that burn ligands, the mean absolute error was 1.68 eV (2.7% of the mean size) in ωB97M-V, 1.68 (2.7%) in ωB97M(2) and 0.32 (2.1%) in CCSD(T) (on the 1 that gave a value). No scored case had Rh or Ir.", "enthalpy_at_25_°C_eV": {"CCSD(T)": 8.8, "ωB97M-V": 9.57, "ωB97M(2)": 9.48}}}, "doses": [{"dose": "Mo(N(CH3)2)4", "sum": "Mo(N(CH3)2)4(g) → Mo(s) + 12 H2(g) + 2 C2* + 4 C* + 4 N*", "steps": [{"step": "Mo(N(CH3)2)4(g) → Mo(N(CH3)2)4*", "rev-vdW-DF2": [-4.01, 0.0, 3.7, 3.6, 3.6], "r²SCAN+rVV10": [-4.4, 0.0, 3.7, 3.6, 3.6], "optB88-vdW": [-3.98, 0.0, 3.7, 3.6, 3.6], "RPBE": [-0.48, 0.0, -0.5, -1.3, -1.8]}, {"step": "Mo(N(CH3)2)4* → Mo(N(CH3)2)3* + N(CH3)2*", "rev-vdW-DF2": [-1.55, 0.05, 12.4, 12.5, 12.6], "r²SCAN+rVV10": [-1.57, 0.05, 12.4, 12.5, 12.5], "optB88-vdW": [-1.57, 0.04, 12.5, 12.6, 12.6], "RPBE": [-2.1, 0.0, 13.0, 13.1, 13.1], "bonds_at_the_saddle": "Mo–N 2.77 Å", "log10_prefactor": 12.9}, {"step": "Mo(N(CH3)2)3* → Mo(N(CH3)2)2* + N(CH3)2*", "rev-vdW-DF2": [-0.82, 0.54, 7.4, 8.4, 9.0], "r²SCAN+rVV10": [-0.87, 0.54, 7.3, 8.3, 9.0], "optB88-vdW": [-0.78, 0.54, 7.3, 8.3, 9.0], "RPBE": [-0.64, 0.5, 7.8, 8.7, 9.3], "bonds_at_the_saddle": "Mo–N 2.90 Å", "log10_prefactor": 13.1}, {"step": "Mo(N(CH3)2)2* → Mo(CH3NCH2)(N(CH3)2)* + H*", "rev-vdW-DF2": [-0.77, 0.82, 5.5, 6.7, 7.5], "r²SCAN+rVV10": [-0.88, 0.84, 5.3, 6.5, 7.4], "optB88-vdW": [-0.64, 0.95, 4.1, 5.6, 6.6], "RPBE": [-0.55, 1.03, 3.3, 4.9, 6.0], "bonds_at_the_saddle": "C–H 1.37 Å", "log10_prefactor": 13.9}, {"step": "Mo(CH3NCH2)(N(CH3)2)* → Mo(N(CH3)2)* + CH3NCH2*", "rev-vdW-DF2": [0.54, 0.98, 2.6, 4.5, 5.8], "r²SCAN+rVV10": [0.56, 1.04, 2.1, 4.0, 5.3], "optB88-vdW": [0.53, 0.95, 2.9, 4.7, 6.0], "RPBE": [0.47, 0.94, 3.2, 4.9, 6.1], "bonds_at_the_saddle": "Mo–N 2.92 Å", "log10_prefactor": 13.1}, {"step": "Mo(N(CH3)2)* → Mo* + N(CH3)2*", "rev-vdW-DF2": [-0.13, 0.48, 7.9, 8.7, 9.4], "r²SCAN+rVV10": [-0.15, 0.46, 8.1, 9.0, 9.5], "optB88-vdW": [-0.12, 0.48, 7.9, 8.7, 9.3], "RPBE": [-0.07, 0.55, 7.1, 8.1, 8.8], "bonds_at_the_saddle": "Mo–N 2.54 Å", "log10_prefactor": 13.0}, {"step": "N(CH3)2* → CH3NCH2* + H*", "times": "3", "rev-vdW-DF2": [-0.8, 0.67, 7.1, 8.1, 8.8], "r²SCAN+rVV10": [-0.91, 0.65, 7.3, 8.3, 8.9], "optB88-vdW": [-0.7, 0.78, 5.9, 7.1, 8.0], "RPBE": [-0.68, 0.76, 6.1, 7.3, 8.1], "bonds_at_the_saddle": "C–H 1.40 Å", "log10_prefactor": 14.0}, {"step": "CH3NCH2* → CH3NCH* + H*", "times": "4", "rev-vdW-DF2": [-0.65, 0.35, 10.7, 11.2, 11.5], "r²SCAN+rVV10": [-0.75, 0.35, 10.7, 11.2, 11.5], "optB88-vdW": [-0.62, 0.38, 10.4, 10.9, 11.3], "RPBE": [-0.59, 0.38, 10.4, 10.9, 11.3], "bonds_at_the_saddle": "C–H 1.55 Å", "log10_prefactor": 14.3}, {"step": "CH3NCH* → CH3N* + CH*", "times": "4", "rev-vdW-DF2": [-1.0, 0.79, 5.2, 6.6, 7.6], "r²SCAN+rVV10": [-1.09, 0.85, 4.6, 6.1, 7.2], "optB88-vdW": [-1.04, 0.75, 5.6, 7.0, 7.9], "RPBE": [-1.05, 0.79, 5.2, 6.6, 7.6], "bonds_at_the_saddle": "C–N 1.96 Å", "log10_prefactor": 13.5}, {"step": "CH3N* → CH2N* + H*", "times": "4", "rev-vdW-DF2": [-0.17, 0.48, 8.4, 9.0, 9.5], "r²SCAN+rVV10": [-0.22, 0.47, 8.4, 9.0, 9.5], "optB88-vdW": [-0.12, 0.54, 7.6, 8.4, 9.0], "RPBE": [-0.05, 0.58, 7.2, 8.1, 8.7], "bonds_at_the_saddle": "C–H 1.56 Å", "log10_prefactor": 13.2}, {"step": "CH2N* → HCN* + H*", "times": "4", "rev-vdW-DF2": [-0.71, 0.38, 10.4, 10.9, 11.2], "r²SCAN+rVV10": [-0.86, 0.31, 11.2, 11.5, 11.8], "optB88-vdW": [-0.62, 0.48, 9.3, 10.0, 10.5], "RPBE": [-0.59, 0.49, 9.3, 9.9, 10.4], "bonds_at_the_saddle": "C–H 1.35 Å", "log10_prefactor": 14.2}, {"step": "HCN* → CN* + H*", "times": "4", "rev-vdW-DF2": [-0.12, 1.12, 2.9, 4.8, 6.1], "r²SCAN+rVV10": [-0.18, 1.14, 2.7, 4.6, 5.9], "optB88-vdW": [-0.11, 1.14, 2.7, 4.6, 5.9], "RPBE": [-0.08, 1.16, 2.5, 4.4, 5.8], "bonds_at_the_saddle": "C–H 1.65 Å", "log10_prefactor": 14.6}, {"step": "CN* → C* + N*", "times": "4", "rev-vdW-DF2": [-0.51, 1.45, -1.8, 0.8, 2.7], "r²SCAN+rVV10": [-0.58, 1.51, -2.5, 0.3, 2.2], "optB88-vdW": [-0.52, 1.43, -1.6, 1.0, 2.8], "RPBE": [-0.43, 1.41, -1.4, 1.2, 3.0], "bonds_at_the_saddle": "C–N 1.88 Å", "log10_prefactor": 13.6}, {"step": "CH* → C* + H*", "times": "4", "rev-vdW-DF2": [-0.01, 1.11, 2.3, 4.2, 5.5], "r²SCAN+rVV10": [-0.03, 1.18, 1.5, 3.5, 4.9], "optB88-vdW": [0.04, 1.17, 1.6, 3.6, 5.0], "RPBE": [0.16, 1.24, 0.9, 3.0, 4.5], "bonds_at_the_saddle": "C–H 1.53 Å", "log10_prefactor": 13.9}, {"step": "2 C* → C2*", "times": "2", "rev-vdW-DF2": [-0.13, 1.65, -4.3, -1.3, 0.9], "r²SCAN+rVV10": [-0.1, 1.72, -5.0, -1.9, 0.4], "optB88-vdW": [-0.21, 1.57, -3.5, -0.6, 1.4], "RPBE": [-0.35, 1.39, -1.5, 1.1, 2.8], "bonds_at_the_saddle": "C–C 2.06 Å", "log10_prefactor": 13.2}, {"step": "2 H* → H2*, with no saddle by assumption", "times": "12", "note": "Many starts of H2* fell apart as they relaxed on the learned potential PET-MAD, so the simulation lets it split and rejoin with no saddle, beside any path that has one. DFT didn't test that.", "reaction_energy_eV": {"rev-vdW-DF2": 1.01, "r²SCAN+rVV10": 1.13, "optB88-vdW": 0.99, "RPBE": 0.95}}, {"step": "H2* → H2(g)", "times": "12", "rev-vdW-DF2": [0.4, 0.4, 10.5, 11.1, 11.6], "r²SCAN+rVV10": [0.49, 0.49, 9.5, 10.3, 10.9], "optB88-vdW": [0.35, 0.35, 11.0, 11.6, 11.9], "RPBE": [0.21, 0.21, 12.6, 12.8, 13.0], "log10_prefactor": 14.7}, {"step": "Mo* → Mo(s)", "reaction_energy_eV": {"rev-vdW-DF2": -1.12, "r²SCAN+rVV10": -1.18, "optB88-vdW": -1.03, "RPBE": -0.99}}]}, {"dose": "HCHO", "sum": "4 HCHO(g) + 2 C2* + 4 C* + 4 N* → 2 C2H2(g) + 4 HCN(g) + 4 CO(g)", "steps": [{"step": "HCHO(g) → HCHO*", "times": "4", "rev-vdW-DF2": [-2.39, 0.0, 5.2, 5.1, 5.1], "r²SCAN+rVV10": [-2.68, 0.0, 5.2, 5.1, 5.1], "optB88-vdW": [-2.33, 0.0, 5.2, 5.1, 5.1], "RPBE": [-1.57, 0.0, 5.2, 5.1, 5.1]}, {"step": "HCHO* → CH2* + O*", "times": "2", "rev-vdW-DF2": [-1.52, 0.41, 9.3, 10.0, 10.5], "r²SCAN+rVV10": [-1.65, 0.47, 8.7, 9.5, 10.1], "optB88-vdW": [-1.54, 0.39, 9.5, 10.1, 10.6], "RPBE": [-1.5, 0.42, 9.1, 9.9, 10.4], "bonds_at_the_saddle": "C–O 1.90 Å", "log10_prefactor": 13.6}, {"step": "HCHO* → HCO* + H*", "times": "2", "rev-vdW-DF2": [-0.46, 0.41, 9.9, 10.5, 10.9], "r²SCAN+rVV10": [-0.49, 0.43, 9.7, 10.3, 10.8], "optB88-vdW": [-0.44, 0.43, 9.6, 10.3, 10.7], "RPBE": [-0.42, 0.42, 9.8, 10.4, 10.8], "bonds_at_the_saddle": "C–H 1.62 Å", "log10_prefactor": 14.1}, {"step": "HCO* → CO* + H*", "times": "2", "rev-vdW-DF2": [-0.12, 0.67, 7.5, 8.6, 9.4], "r²SCAN+rVV10": [-0.16, 0.69, 7.3, 8.4, 9.2], "optB88-vdW": [-0.1, 0.7, 7.2, 8.3, 9.2], "RPBE": [-0.27, 0.53, 9.0, 9.8, 10.4], "bonds_at_the_saddle": "C–H 1.42 Å", "log10_prefactor": 14.5}, {"step": "C2* + O* → CCO*", "times": "2", "rev-vdW-DF2": [2.17, 2.7, -15.2, -10.2, -6.7], "r²SCAN+rVV10": [2.36, 2.87, -17.0, -11.7, -8.0], "optB88-vdW": [2.22, 2.74, -15.7, -10.6, -7.0], "RPBE": [1.98, 2.7, -15.2, -10.2, -6.7], "bonds_at_the_saddle": "C–O 1.58 Å", "log10_prefactor": 13.5}, {"step": "CCO* → CO* + C*", "times": "2", "rev-vdW-DF2": [-0.3, 0.84, 4.9, 6.4, 7.5], "r²SCAN+rVV10": [-0.37, 0.89, 4.4, 6.1, 7.2], "optB88-vdW": [-0.3, 0.79, 5.4, 6.9, 7.9], "RPBE": [-0.23, 0.64, 7.0, 8.2, 9.1], "bonds_at_the_saddle": "C–C 1.78 Å", "log10_prefactor": 13.9}, {"step": "CO* → CO(g)", "times": "4", "rev-vdW-DF2": [1.97, 1.97, -4.7, -1.1, 1.4], "r²SCAN+rVV10": [2.17, 2.17, -6.7, -2.8, -0.1], "optB88-vdW": [1.91, 1.91, -4.0, -0.5, 1.8], "RPBE": [1.45, 1.45, 0.9, 3.5, 5.3], "log10_prefactor": 16.2}, {"step": "CH2* → CH* + H*", "times": "2", "rev-vdW-DF2": [-0.77, 0.17, 11.3, 11.5, 11.6], "r²SCAN+rVV10": [-0.85, 0.16, 11.4, 11.5, 11.7], "optB88-vdW": [-0.77, 0.2, 11.0, 11.2, 11.4], "RPBE": [-0.75, 0.18, 11.2, 11.4, 11.5], "bonds_at_the_saddle": "C–H 1.51 Å", "log10_prefactor": 13.0}, {"step": "CH* + C* → CHC*", "times": "2", "rev-vdW-DF2": [0.0, 1.32, -1.2, 1.3, 3.0], "r²SCAN+rVV10": [0.08, 1.4, -2.0, 0.6, 2.4], "optB88-vdW": [-0.02, 1.29, -0.8, 1.6, 3.3], "RPBE": [-0.1, 1.2, 0.1, 2.4, 3.9], "bonds_at_the_saddle": "C–C 2.05 Å", "log10_prefactor": 12.9}, {"step": "CHC* + H* → C2H2*", "times": "2", "rev-vdW-DF2": [0.03, 1.1, 2.0, 4.1, 5.5], "r²SCAN+rVV10": [0.08, 1.2, 1.0, 3.2, 4.8], "optB88-vdW": [0.01, 1.11, 1.9, 4.0, 5.4], "RPBE": [-0.01, 1.1, 2.0, 4.1, 5.5], "bonds_at_the_saddle": "C–H 1.69 Å", "log10_prefactor": 13.8}, {"step": "C2H2* → C2H2(g)", "times": "2", "rev-vdW-DF2": [4.13, 4.13, -26.5, -18.9, -13.6], "r²SCAN+rVV10": [4.46, 4.46, -30.1, -21.9, -16.1], "optB88-vdW": [3.98, 3.98, -24.9, -17.6, -12.5], "RPBE": [3.41, 3.41, -18.9, -12.6, -8.2], "log10_prefactor": 17.4}, {"step": "C* + N* → CN*", "times": "4", "rev-vdW-DF2": [0.51, 1.96, -7.7, -4.1, -1.5], "r²SCAN+rVV10": [0.58, 2.09, -9.1, -5.2, -2.5], "optB88-vdW": [0.52, 1.95, -7.5, -4.0, -1.4], "RPBE": [0.43, 1.84, -6.4, -3.0, -0.6], "bonds_at_the_saddle": "C–N 1.88 Å", "log10_prefactor": 13.2}, {"step": "CN* + H* → HCN*", "times": "4", "rev-vdW-DF2": [0.12, 1.24, 0.5, 2.8, 4.4], "r²SCAN+rVV10": [0.18, 1.32, -0.4, 2.1, 3.8], "optB88-vdW": [0.11, 1.25, 0.4, 2.7, 4.3], "RPBE": [0.08, 1.24, 0.5, 2.8, 4.4], "bonds_at_the_saddle": "C–H 1.65 Å", "log10_prefactor": 13.7}, {"step": "HCN* → HCN(g)", "times": "4", "rev-vdW-DF2": [3.36, 3.36, -18.3, -12.1, -7.8], "r²SCAN+rVV10": [3.65, 3.65, -21.4, -14.7, -10.0], "optB88-vdW": [3.23, 3.23, -16.9, -11.0, -6.8], "RPBE": [2.58, 2.58, -9.9, -5.2, -1.9], "log10_prefactor": 17.4}]}]}, "competing_reactions": {"fastest_steps_of_each_reactant_and_ligand": {"Mo(N(CH3)2)4*": [{"step": "Mo(N(CH3)2)4* → Mo(N(CH3)2)3* + N(CH3)2*", "values": "as above"}, {"step": "Mo(N(CH3)2)4* → Mo(CH3NCH2)(N(CH3)2)3* + H*", "rev-vdW-DF2": [-1.2, 0.39, 10.0, 10.6, 10.9], "r²SCAN+rVV10": [-1.3, 0.44, 9.6, 10.2, 10.6], "optB88-vdW": [-1.07, 0.45, 9.4, 10.0, 10.5], "RPBE": [-1.12, 0.21, 11.9, 12.1, 12.3], "bonds_at_the_saddle": "C–H 1.51 Å", "log10_prefactor": 14.0}, {"step": "Mo(N(CH3)2)4* + H* → Mo(N(CH3)2)3* + HN(CH3)2*", "rev-vdW-DF2": [-0.8, 1.39, -1.6, 1.0, 2.8], "r²SCAN+rVV10": [-0.75, 1.47, -2.4, 0.3, 2.2], "optB88-vdW": [-0.86, 1.42, -2.0, 0.6, 2.5], "RPBE": [-1.62, 1.33, -1.0, 1.5, 3.2], "bonds_at_the_saddle": "Mo–N 2.28 Å, N–H 1.35 Å", "log10_prefactor": 13.2}, {"step": "Mo(N(CH3)2)4* → Mo(N(CH3)2)4(g)", "rev-vdW-DF2": [4.01, 4.01, -20.4, -13.1, -7.9], "r²SCAN+rVV10": [4.4, 4.4, -24.6, -16.5, -10.9], "optB88-vdW": [3.98, 3.98, -20.1, -12.8, -7.7], "RPBE": [0.48, 0.48, 13.0, 13.1, 13.1], "log10_prefactor": 22.2}], "HCHO*": [{"step": "HCHO* → HCO* + H*", "values": "as above"}, {"step": "HCHO* → CH2* + O*", "values": "as above"}, {"step": "HCHO* → HCHO(g)", "rev-vdW-DF2": [2.39, 2.39, -7.8, -3.4, -0.4], "r²SCAN+rVV10": [2.68, 2.68, -10.8, -5.9, -2.5], "optB88-vdW": [2.33, 2.33, -7.1, -2.9, 0.0], "RPBE": [1.57, 1.57, 1.0, 3.8, 5.8], "log10_prefactor": 17.6}], "N(CH3)2*": [{"step": "N(CH3)2* → CH3NCH2* + H*", "values": "as above"}]}, "the_precursor_alone": {"about": "One dose and purge of the precursor on the clean face at 400 °C, in rev-vdW-DF2's simulation.", "gases_given_off_less_taken_up_per_nm2": {"H2(g)": 12, "Mo(N(CH3)2)4(g)": -1.0, "N2(g)": 0.11}, "left_on_each_nm2": {"N*": 3.9, "C2*": 3.8, "C*": 0.65}, "one_of_its_routes": "Mo(N(CH3)2)4(g) → Mo(s) + 12 H2(g) + 4 C2* + 4 N*", "steps": [{"step": "Mo(N(CH3)2)4(g) → Mo(N(CH3)2)4*", "values": "as above"}, {"step": "Mo(N(CH3)2)4* → Mo(N(CH3)2)3* + N(CH3)2*", "values": "as above"}, {"step": "Mo(N(CH3)2)3* → Mo(N(CH3)2)2* + N(CH3)2*", "values": "as above"}, {"step": "Mo(N(CH3)2)2* → Mo(CH3NCH2)(N(CH3)2)* + H*", "values": "as above"}, {"step": "Mo(CH3NCH2)(N(CH3)2)* → Mo(N(CH3)2)* + CH3NCH2*", "values": "as above"}, {"step": "Mo(N(CH3)2)* → Mo* + N(CH3)2*", "values": "as above"}, {"step": "N(CH3)2* → CH3NCH2* + H*", "times": "3", "values": "as above"}, {"step": "CH3NCH2* → CH3NCH* + H*", "times": "4", "values": "as above"}, {"step": "CH3NCH* → CH3N* + CH*", "times": "4", "values": "as above"}, {"step": "CH3N* → CH2N* + H*", "times": "4", "values": "as above"}, {"step": "CH2N* → HCN* + H*", "times": "4", "values": "as above"}, {"step": "HCN* → CN* + H*", "times": "4", "values": "as above"}, {"step": "CN* → C* + N*", "times": "4", "values": "as above"}, {"step": "CH* → C* + H*", "times": "4", "values": "as above"}, {"step": "2 C* → C2*", "times": "4", "values": "as above"}, {"step": "2 H* → H2*, with no saddle by assumption", "times": "12", "values": "as above"}, {"step": "H2* → H2(g)", "times": "12", "values": "as above"}, {"step": "Mo* → Mo(s)", "values": "as above"}]}, "by_thermodynamics": {"about": "Each reactant's most favourable overall reaction by itself or with the film, whatever its rate, among the calculated solids and this network's gases, by rev-vdW-DF2's free energy at 300 °C.", "Mo(N(CH3)2)4": {"reaction": "23 Mo(s) + Mo(N(CH3)2)4(g) → 8 Mo2C(s) + 4 Mo2N(s) + 12 H2(g)", "electronic energy, and free energy at 200, 300 and 400 °C with each gas at 1 bar, in eV": {"rev-vdW-DF2": [-6.61, -15.47, -16.73, -18.03], "r²SCAN+rVV10": [-4.98, -13.84, -15.09, -16.4], "optB88-vdW": [-6.14, -14.99, -16.25, -17.55], "RPBE": [-2.38, -11.24, -12.49, -13.79]}, "agreement": "The functionals agree on the sign at 300 °C, where they differ by up to 4.24 eV, or 28% of its mean size."}, "HCHO": {"reaction": "5/2 Mo(s) + HCHO(g) → Mo2C(s) + 1/2 MoO2(s) + H2(g)", "electronic energy, and free energy at 200, 300 and 400 °C with each gas at 1 bar, in eV": {"rev-vdW-DF2": [-2.58, -2.44, -2.37, -2.32], "r²SCAN+rVV10": [-2.65, -2.51, -2.45, -2.39], "optB88-vdW": [-2.64, -2.5, -2.44, -2.39], "RPBE": [-1.71, -1.57, -1.51, -1.46]}, "agreement": "The functionals agree on the sign at 300 °C, where they differ by up to 0.94 eV, or 43% of its mean size."}}, "decomposition_in_the_gas": {"method": "Single points in Gaussian bases in our DFT code, on PBE0-D3(BJ) structures, for the single steps that a search with the learned potential OrbMol-v2 found likeliest. Saddles have transition-state theory's rates, and bonds that break without one a ceiling, from rejoining at every collision. The rates are for 10 Pa of the vapour in 100 Pa of N2, and are forward ones alone, so less is lost where the products rejoin. Surfaces, chains and routes of several steps aren't counted, and can be far faster. Against 5 measured rates of silanes' and aluminium alkyls' eliminations at high pressure, the rates were off by a mean factor of 18.1 in ωB97M-V, 19.8 in PBE0-D3(BJ) and 86.0 in r²SCAN-D4. As free-energy barriers, in ωB97M-V, 8 differences between them of over 0.2 eV (0.68 on average) were 29% off, and 100% had the right sign. So ωB97M-V missed our pass mark (tenfold, with differences under 50% off and 85% right in sign). No transition metal's rate was checked, nor the slowing at low pressure. These rates aren't in the simulation.", "Mo(N(CH3)2)4": {"fastest_at_400_°C": "Mo(N(CH3)2)4 → Mo(N(CH3)2)3(CH3N) + CH3", "log10 of a ceiling on the calculated channels' forward rate per second at 200, 300 and 400 °C": {"ωB97M-V": [-1.0, 2.5, 5.1], "PBE0-D3(BJ)": [0.7, 4.1, 6.2], "r²SCAN-D4": [4.8, 6.6, 6.8], "ωB97M(2)": [0.7, 4.1, 6.2]}}, "HCHO": {"fastest_at_400_°C": "HCHO → CO + H2", "log10 of the calculated channels' forward rate per second at 200, 300 and 400 °C": {"ωB97M-V": [-27.2, -20.6, -16.0], "PBE0-D3(BJ)": [-26.6, -20.1, -15.5], "r²SCAN-D4": [-25.1, -18.9, -14.5], "ωB97M(2)": [-28.1, -21.3, -16.5], "CCSD(T)": [-27.1, -20.5, -15.9]}}}}, "simulated_growth": {"about": "Simulated every 25 °C. Growth is the metal's atoms a nm² in the last cycle, and counts from 0.15. It's unlimited, as in chemical vapour deposition, if it's over 30 or if a dose of the precursor by itself still deposits over a quarter as much after 200 to 1,900 s of it, on the shared steps, which lack any traps or routes that this cycle's add. That deposit may then still be changing, by tenfold or more. What one reactant deposits otherwise is named at about that share, and etching is a net loss of the metal. Such rates assume an endless supply of gas. Self-limited growth needn't be saturated, since the cycle may clear the residues that stop a reactant by itself. A window is where growth is self-limited, the metal's share of the deposit is within 9 at.% of the film's, the precursor doesn't go on depositing with its residues, and no foreign solid is named. One is named only if it's favoured at the end of every dose (in unlimited growth, of the precursor's), among the elements and the incomplete set of compounds, nearly all binary, that were calculated. The face also has to hold over one atom a nm² of each of its foreign elements, even if only in whole ligands, so a solid may be favoured within a window too. Of several, the one that gains most for each of its atoms is named, though another may be more stable. All four functionals put every checked deposition from a halide, a carbonyl or RuO4 too far uphill, by about half of its enthalpy's mean size, so a lack of growth, or etching, may be false even where they agree.", "doubt": "The precursor's carbon has no sink in the model's main runs, so any that stays shuts the face, and limits the growth by assumption. A lack of deposition by the precursor alone, or a window's upper end, is therefore no sign that it's stable. In the other limit, if its carbon can also become graphite with no barrier, which may be too easy, the precursor alone first goes on depositing at 525 °C in rev-vdW-DF2. Only bare C atoms and chains become graphite, so any other fragments can jam the face, and delay that by over 100 K. In rev-vdW-DF2, r²SCAN+rVV10 and optB88-vdW the equations couldn't be integrated at some temperatures up to 400 °C, which count as giving no growth. Near or below the simulated amounts of O*, DFT's layers rebuild the face or react, so their saturation is unsure, and a real face may go on reacting.", "rev-vdW-DF2": {"outcomes": {"50 to 200 °C": "no growth of Mo, with solid C favoured", "225 to 275 °C": "the equations couldn't be integrated", "300 to 450 °C": "no growth of Mo, with solid C favoured", "475 to 500 °C": "no growth of Mo, with solid MoC favoured", "525 to 650 °C": "self-limited growth, with solid MoC favoured"}, "°C": [100, 150, 200, 300, 350, 400], "Mo in a cycle": [0, 0, 0, 0, 0, 0], "Mo from the precursor alone, with no sink for its carbon": [0, 0, 0, 0, 0, 0], "Mo from the precursor alone, if its residues can form solids, and its carbon graphite, with no barrier": [0.0064, 0, 0, 0, 0, 0], "C left in broken ligands by its first dose": [9.6, 9.5, 8.9, 8.8, 8.6, 8.3], "at_400_°C_where_the_cycles_give_no_growth": {"left_on_each_nm2": {"O*": 14, "C2*": 6.7, "C*": 0.87}}}, "r²SCAN+rVV10": {"outcomes": {"50 °C": "no growth of Mo, with solid C favoured", "75 °C": "no growth of Mo, with solid MoO2 favoured", "100 to 275 °C": "no growth of Mo, with solid C favoured", "300 to 400 °C": "the equations couldn't be integrated", "425 to 500 °C": "no growth of Mo, with solid C favoured", "525 to 550 °C": "no growth of Mo, with solid MoC favoured", "575 to 650 °C": "self-limited growth, with solid MoC favoured"}, "°C": [100, 150, 200, 250], "Mo in a cycle": [0, 0, 0, 0], "Mo from the precursor alone, with no sink for its carbon": [0, 0, 0, 0], "Mo from the precursor alone, if its residues can form solids, and its carbon graphite, with no barrier": [0, 0, 0, 0], "C left in broken ligands by its first dose": [8.2, 11, 9.1, 8.9], "at_275_°C_where_the_cycles_give_no_growth": {"left_on_each_nm2": {"O*": 14, "C2*": 7.0, "H*": 0.58, "C*": 0.28}}}, "optB88-vdW": {"outcomes": {"50 °C": "no growth of Mo, with solid MoO2 favoured", "75 to 200 °C": "no growth of Mo, with solid C favoured", "225 to 250 °C": "the equations couldn't be integrated", "275 to 500 °C": "no growth of Mo, with solid C favoured", "525 to 550 °C": "self-limited growth, with solid C favoured", "575 to 650 °C": "self-limited growth, with solid MoC favoured"}, "°C": [100, 150, 200, 300, 350, 400], "Mo in a cycle": [0, 0, 0, 0, 0, 0], "Mo from the precursor alone, with no sink for its carbon": [0, 0, 0, 0, 0, 0], "Mo from the precursor alone, if its residues can form solids, and its carbon graphite, with no barrier": [0.027, 0, 0, 0, 0, 0], "C left in broken ligands by its first dose": [10, 9.2, 8.9, 8.8, 8.6, 8.1], "at_400_°C_where_the_cycles_give_no_growth": {"left_on_each_nm2": {"O*": 14, "C2*": 6.6, "C*": 1.0}}}, "RPBE": {"outcomes": {"50 to 450 °C": "no growth of Mo, with solid C favoured", "475 to 650 °C": "no growth of Mo, with solid Mo2C favoured"}, "°C": [100, 150, 200, 250, 300, 350, 400], "Mo in a cycle": [0, 0, 0, 0, 0, 0, 0], "Mo from the precursor alone, with no sink for its carbon": [0, 0, 0, 0, 0, 0, 0], "Mo from the precursor alone, if its residues can form solids, and its carbon graphite, with no barrier": [0, 0, 0, 0, 0, 0, 0], "C left in broken ligands by its first dose": [2.9, 2.5, 2.5, 2.6, 2.0, 1.5, 1.1], "at_400_°C_where_the_cycles_give_no_growth": {"left_on_each_nm2": {"O*": 14, "C2*": 6.6, "C*": 0.78}}}, "rev-vdW-DF2, if every adsorbate crowds every other": {"50 to 150 °C": "no growth of Mo, with solid C favoured", "175 to 600 °C": "no growth of Mo, with solid MoO2 favoured", "625 to 650 °C": "no growth of Mo"}}, "one_simulated_cycle": {"about": "Cycle 3 of rev-vdW-DF2's simulation at 525 °C, on each nm². Only the largest amounts are given.", "doses": [{"dose": "Mo(N(CH3)2)4", "gases_given_off_less_taken_up": {"H2(g)": 3.2, "CO(g)": 2.2, "Mo(N(CH3)2)4(g)": -0.27, "N2(g)": 0.0079}, "left_after_its_purge": {"O*": 8.0, "C2*": 4.1, "C*": 1.9, "N*": 1.1}}, {"dose": "HCHO", "gases_given_off_less_taken_up": {"HCHO(g)": -3100000, "H2(g)": 3100000, "CO(g)": 3100000, "CO2(g)": 7.9, "C2H2(g)": 4.7, "HCN(g)": 0.6, "N2(g)": 0.23}, "left_after_its_purge": {"O*": 10, "C2*": 4.2, "C*": 1.8}}]}, "simulated_window_up_to_400_°C": {"rev-vdW-DF2": "none", "r²SCAN+rVV10": "none", "optB88-vdW": "none", "RPBE": "none", "agreement": "No functional has one.", "rev-vdW-DF2, if every adsorbate crowds every other": "none"}}